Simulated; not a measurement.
{"formula": "Ra2V3HP6O22", "space_group": "P-1", "property": "Bader charges", "method": {"name": "r²SCAN+U (U = 1 eV on V), with Bader's analysis of the density", "program": "our DFT code", "known_error": "In our tests on over 100 crystals, our DFT code's and VASP's mean charges of an element differed by 0.01 e in the median, and by about 0.3 e at most, in perchlorates, where our DFT code's match a calculation with all the electrons."}, "notes": ["Sites are numbered by element in the order of the structure's list, and are given only where an element's atoms differ by 0.05 e or more.", "A Bader charge is not an oxidation state: in a salt it's usually smaller, and in an alloy it also counts how the atoms share the space.", "Our own script averages the atoms' charges, and gives any maximum of the density on a bond between two like atoms of a non-metal or metalloid to those atoms.", "The values leave out spin–orbit coupling.", "The remaining notes are on the crystal's structure and ground state.", "Nearly all the compounds of Ra from which the hull is built are copies of like elements' compounds, so a missing competing phase is likelier than usual.", "In our tests on oxides, the gap in r²SCAN with a U missed measured ones by 0.5 eV on average, and was about as often too wide as too narrow.", "r²SCAN+U can choose the wrong magnetic order, or give one to a crystal that really has none."], "caution": "The crystal's structure or ground state is in some doubt; see the notes after the results.", "values": {"mean_charges_e": {"Ra": 1.74, "V": 2.07, "H": 0.66, "P": 3.89, "O": -1.53}, "charges_of_unlike_sites_e": {"O1": -1.48, "O2": -1.52, "O3": -1.54, "O4": -1.55, "O5": -1.5, "O6": -1.59, "O7": -1.52, "O8": -1.6, "O9": -1.48, "O10": -1.53, "O11": -1.52}, "mean_basin_volumes_Å3": {"Ra": 28.8, "V": 7.9, "H": 1.0, "P": 2.8, "O": 15.6}}, "structure": {"cell": {"a": 4.865, "b": 8.058, "c": 11.4, "alpha": 88.75, "beta": 88.79, "gamma": 86.95}, "sites": [["Ra", "2i", 0.2744, 0.9936, 0.3223], ["V", "1a", 0, 0, 0], ["V", "2i", 0.2838, 0.5045, 0.2962], ["H", "1h", 0.5, 0.5, 0.5], ["P", "2i", 0.1811, 0.7004, 0.5513], ["P", "2i", 0.23, 0.3045, 0.8433], ["P", "2i", 0.469, 0.2445, 0.0722], ["O", "2i", 0.004, 0.4317, 0.8119], ["O", "2i", 0.0776, 0.3246, 0.3724], ["O", "2i", 0.1421, 0.125, 0.8482], ["O", "2i", 0.1322, 0.6747, 0.4205], ["O", "2i", 0.241, 0.8013, 0.9697], ["O", "2i", 0.2669, 0.8774, 0.5697], ["O", "2i", 0.2965, 0.091, 0.0901], ["O", "2i", 0.3203, 0.3557, 0.9714], ["O", "2i", 0.4129, 0.5661, 0.5866], ["O", "2i", 0.4627, 0.3407, 0.1836], ["O", "2i", 0.4837, 0.3125, 0.7617]], "relaxed_in": "r²SCAN+U (U = 1 eV on V)", "starting_structure": "a guess, made by putting other elements into another crystal's structure, with its cell estimated from like compounds, by learned potentials and a fit to DFT's volumes"}, "ground_state": {"method": "r²SCAN+U", "program": "our DFT code", "energy_above_hull_meV_per_atom": 0, "magnetic_order": "ferromagnetic", "kind_of_order_is_decided_in_this_method": false}, "notes_on_the_results": {"notes": ["The remaining notes are on the crystal's structure and ground state.", "The magnetic order is undecided, since the lowest states are too close to rank with confidence."]}, "run_times": {"this_property": ["Our DFT code, r²SCAN+U single point with Bader charges (34 atoms, 96 k-points, spin-polarised): 3.5 min on 16 vCPUs (Intel Xeon)."]}}